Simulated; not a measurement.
{"formula": "AlRuO4", "space_group": "P2_1/c", "property": "vacancy", "of": {"defect": "O vacancy", "site": ["O", "4e", 0.1496, 0.1974, 0.3457], "charge": 0}, "method": {"name": "r²SCAN supercell, relaxed in a fixed cell", "program": "dft", "known_error": "In 25 pure metals the vacancy's energy was 0.3 eV from the measured one on average and up to 1.1 eV off, and O's in twelve oxides 0.8 eV and up to 1.9; no alloy or metallic compound was checked, and of magnetic compounds only two oxides, whose O vacancies were 0.3 and 0.9 eV too high."}, "notes": ["It is in an antiferromagnetic supercell of 96 atoms that repeats every 10.5 Å.", "In the compound the chemical potential of O is at most its element's, and wherever it is lower, the vacancy costs less by as much.", "Only the neutral defect was calculated, though in a crystal with a gap a charged one may cost less.", "An element's sites are numbered in the order in which the structure lists them.", "The remaining notes are on the crystal's structure and ground state.", "r²SCAN can choose the wrong magnetic order, or give one to a crystal that really has none."], "caution": "The crystal's structure or ground state is in some doubt; see the notes after the results.", "structure": {"cell": {"a": 5.343, "b": 4.494, "c": 5.358, "beta": 114.04}, "sites": [["Al", "2a", 0, 0, 0], ["Ru", "2d", 0.5, 0, 0.5], ["O", "4e", 0.1496, 0.1974, 0.3457], ["O", "4e", 0.3424, 0.692, 0.6477]], "relaxed_in": "r²SCAN", "starting_structure": "a calculated one from the Alexandria database"}, "values": {"formation_energy_with_its_atom_put_in_its_element_eV": 2.52, "the_same_with_no_atom_moved_eV": 4.34, "element_as": "O₂ molecules", "change_of_net_moment_muB": 1.9}, "ground_state": {"method": "r²SCAN", "program": "dft", "energy_above_hull_meV_per_atom": 7, "magnetic_order": "antiferromagnetic"}, "notes_on_the_results": {"notes": ["Of the sites that DFT relaxed, the cheapest is O1.", "Relaxing moves the nearest atoms: 2 Al by 0.29 Å outwards; 1 Ru by 0.12 Å outwards.", "The crystal's gap in r²SCAN is 0.53 eV, and the vacancy leaves 1.0 electrons in it, about 0.4 eV above the valence band.", "A learned potential (PET-OMat) gave DFT its first guesses, and found no other low minimum by pushing the atoms around this vacancy. From the undistorted crystal, DFT reached the same energy. Also relaxed: O2, 1.19 eV higher (its largest move is Al's 0.22 Å and its highest filled level lies about 0.3 eV above the valence band).", "The remaining notes are on the crystal's structure and ground state.", "The crystal lies 7 meV per atom above another structure of this formula, one from our own calculations in space group I4_1md.", "Without a U, the gap in r²SCAN of a compound with moments on an open d shell can be several times too narrow.", "The ground state leaves out spin–orbit coupling, which is strong on Ru, and can change or remove the moments, and with them the order and any gap."]}, "run_times": {"this_property": ["The learned potential PET-OMat, relaxations of a supercell with a vacancy (95 atoms, 2 defect positions): 51 s on 16 vCPUs (AMD EPYC).", "r²SCAN relaxation in a fixed cell, 4 runs (16 k-points, spin-polarised): from 1.7 min (96 atoms, 5 steps) to 5.0 min (95 atoms, 13 steps) on 16 vCPUs (AMD EPYC), summing to 13 min.", "r²SCAN single point, 7 runs (spin-polarised): from 18 s (24 atoms, 240 k-points) to 4.7 min (95 atoms, 60 k-points) on 16 vCPUs (AMD EPYC), summing to 11 min.", "Together these used 6.6 vCPU-hours.", "Its runs, timed or not, include those on the perfect crystal, but not any shared ones behind its element's energy."]}}